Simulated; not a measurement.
{"formula": "Sr2Mg2Zn15", "space_group": "R-3m", "property": "Bader charges", "method": {"name": "r²SCAN, with Bader's analysis of the density", "program": "our DFT code", "known_error": "In our tests on over 100 crystals, our DFT code's and VASP's mean charges of an element differed by 0.01 e in the median, and by about 0.3 e at most, in perchlorates, where our DFT code's match a calculation with all the electrons."}, "notes": ["Sites are numbered by element in the order of the structure's list, and are given only where an element's atoms differ by 0.05 e or more.", "A Bader charge is not an oxidation state: in a salt it's usually smaller, and in an alloy it also counts how the atoms share the space.", "Our own script averages the atoms' charges, and gives any maximum of the density on a bond between two like atoms of a non-metal or metalloid to those atoms.", "Electrons between the atoms, as in an electride, count as an atom's unless the density has a maximum there."], "values": {"mean_charges_e": {"Sr": 1.29, "Mg": 1.49, "Zn": -0.37}, "charges_of_unlike_sites_e": {"Zn1": -0.5, "Zn2": -0.31, "Zn3": -0.35}, "mean_basin_volumes_Å3": {"Sr": 18.6, "Mg": 6.6, "Zn": 18.3}, "electrons_outside_the_atoms_per_formula_unit": 0.08}, "structure": {"cell": {"a": 9.194, "c": 13.354}, "sites": [["Sr", "6c", 0, 0, 0.3445], ["Mg", "6c", 0, 0, 0.1041], ["Zn", "9d", 0.5, 0, 0.5], ["Zn", "18f", 0.2907, 0, 0], ["Zn", "18h", 0.164, 0.836, 0.4874]], "relaxed_in": "r²SCAN", "starting_structure": "a calculated one from the Alexandria database"}, "ground_state": {"method": "r²SCAN", "program": "our DFT code", "energy_above_hull_meV_per_atom": 36, "magnetic_order": "none"}, "notes_on_the_results": {"notes": ["The density has maxima away from the nuclei, whose 0.08 electrons per formula unit belong to no atom."]}, "run_times": {"this_property": ["Our DFT code, r²SCAN single point with Bader charges (19 atoms, 7×7×7 k-mesh): 20 s on 16 vCPUs (AMD EPYC)."]}}